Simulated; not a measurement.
{"formula": "C19H12O2S", "space_group": "P-1", "property": "effective masses", "method": {"name": "r²SCAN+rVV10 without spin–orbit coupling or phonons, as the bare bands' conductivity masses, averaged over each edge's carriers at 300 K", "program": "The DFT code and BoltzTraP2 26.3.1", "known_error": "We have no test on crystals of molecules or on bands as narrow as its electrons', whose masses depend strongly on the functional, and whose real carriers often hop as small polarons."}, "notes": ["A carrier's mass is the harmonic mean over directions.", "The distance to the next band is the least at one k-point, among the states within 0.1 eV of the edge.", "Values are capped at 50 mₑ. A heavier mass is only rough, and the interpolation's noise can make it far too light.", "Coordinates of k are in the reciprocal axes of the conventional cell."], "caution": "Some of these results are doubtful; see the notes after them.", "structure": {"cell": {"a": 5.997, "b": 7.34, "c": 15.32, "alpha": 97.71, "beta": 99.57, "gamma": 95.76}, "sites": [["C", "2i", 0.0036, 0.0986, 0.2852], ["C", "2i", 0.014, 0.5398, 0.2053], ["C", "2i", 0.0252, 0.0108, 0.1317], ["C", "2i", 0.0603, 0.1812, 0.38], ["C", "2i", 0.0741, 0.3107, 0.5616], ["C", "2i", 0.0844, 0.6276, 0.2939], ["C", "2i", 0.087, 0.3827, 0.6556], ["C", "2i", 0.1285, 0.101, 0.2171], ["C", "2i", 0.127, 0.7928, 0.49], ["C", "2i", 0.1292, 0.8555, 0.5792], ["C", "2i", 0.1965, 0.0808, 0.8854], ["C", "2i", 0.2125, 0.5365, 0.8137], ["C", "2i", 0.2202, 0.9929, 0.732], ["C", "2i", 0.2421, 0.6589, 0.9782], ["C", "2i", 0.2597, 0.2786, 0.4305], ["C", "2i", 0.2641, 0.3414, 0.5204], ["C", "2i", 0.312, 0.9736, 0.6472], ["C", "2i", 0.3221, 0.083, 0.8164], ["C", "2i", 0.3518, 0.6303, 0.8968], ["H", "2i", 0.0602, 0.6688, 0.9621], ["H", "2i", 0.1205, 0.0146, 0.0776], ["H", "2i", 0.1259, 0.5307, 0.1567], ["H", "2i", 0.2534, 0.7002, 0.3199], ["H", "2i", 0.2669, 0.5411, 1.0142], ["H", "2i", 0.275, 0.8277, 0.4604], ["H", "2i", 0.2708, 0.1509, 0.9526], ["H", "2i", 0.3001, 0.1725, 0.228], ["H", "2i", 0.3287, 0.7842, 0.0218], ["H", "2i", 0.4103, 0.3028, 0.4013], ["H", "2i", 0.4217, 0.4149, 0.5604], ["H", "2i", 0.4948, 0.1534, 0.8278], ["O", "2i", 0.4428, 0.3205, 0.0982], ["O", "2i", 0.4955, 0.0434, 0.6355], ["S", "2i", 0.3369, 0.4999, 0.7199]], "relaxed_in": "r²SCAN+rVV10", "starting_structure": "a measured one from the Crystallography Open Database"}, "values": {"electron_mass_mₑ": 7.9, "electron_masses_by_direction_mₑ": {"at 12° from the normal to the bc plane": 4.4, "at 7° from [1−1−1]": 7.2, "at 19° from b": "over 50"}, "electron_density_of_states_mass_mₑ": 7.3, "effective_density_of_conduction_states_at_300_K_per_cm3": 5e+20, "conduction_bottom_at": "near k = (0.47, −0.23, 0.35)", "distance_to_the_next_conduction_band_eV": 0.21, "hole_mass_mₑ": 2.5, "hole_masses_by_direction_mₑ": {"at 2° from b": 1.3, "at 12° from the normal to the ab plane": 2.2, "at 13° from a": "over 50"}, "hole_density_of_states_mass_mₑ": 4.4, "effective_density_of_valence_states_at_300_K_per_cm3": 2.3e+20, "valence_top_at": "zone-boundary point k = (0, 0.5, 0)", "distance_to_the_next_valence_band_eV": 0.7}, "ground_state": {"method": "r²SCAN+rVV10", "program": "dft", "energy_above_hull_meV_per_atom": 194, "magnetic_order": "none"}, "notes_on_the_results": {"notes": ["Electrons, whose edge lies at a point near k = (0.47, −0.23, 0.35): 4.37 mₑ at 12° from the normal to the bc plane, 7.24 at 7° from [1−1−1] and 77 at 19° from b, with a harmonic mean of 7.89. Their density-of-states mass, with all bands and valleys, is 7.32 mₑ. At the edge's own wavevector, the next band lies 0.29 eV higher. Among the states within 0.1 eV of the edge, that vertical distance falls to about 0.21 eV.", "Holes, whose edge lies at the zone-boundary point k = (0, 0.5, 0): 1.32 mₑ at 2° from b, 2.17 at 12° from the normal to the ab plane and 190 at 13° from a, with a harmonic mean of 2.46. Their density-of-states mass, with all bands and valleys, is 4.41 mₑ. At the edge's own wavevector, the next band lies 0.88 eV lower. Among the states within 0.1 eV of the edge, that vertical distance falls to about 0.70 eV.", "HSE06 puts the conduction bottom at zone-boundary point k = (−0.5, 0.5, 0.5), so the electrons' masses may differ from these.", "HSE06 puts the valence top at zone-boundary point k = (−0.5, 0.5, 0.5), so the holes' masses may differ from these.", "The remaining notes are on the crystal's structure and ground state.", "Its volume ends 7% smaller than in the measured structure from which it began. The calculation leaves out thermal and zero-point expansion.", "In our tests on crystals of molecules, so narrow a gap in r²SCAN+rVV10 was typically 25 to 40% narrower than HSE06's, which may itself be too narrow."]}, "run_times": {"this_property": ["r²SCAN+rVV10 single point with band energies, 6 runs (68 atoms, 18 k-points): from 11 s (bands at 2 k-points) to 2.5 min (bands at 286 k-points) on 16 vCPUs, summing to 5.1 min.", "BoltzTraP2, band interpolation and Boltzmann transport (68 atoms, 4 bands, 512 irreducible k-points): 4 s on 4 vCPUs (AMD EPYC).", "Together these used 82 vCPU-minutes."]}}